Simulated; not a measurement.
{"formula": "Nb2Mn3Ru", "space_group": "P6_3/mmc", "property": "orbital make-up of the electronic states", "method": {"name": "r²SCAN, with Löwdin's projections of the states", "program": "our DFT code", "known_error": "In our tests on 61 crystals, our DFT code and VASP agreed within 0.05 eV on a centre and 1 point on a share nine times in ten, but another choice of orbitals often changes a share by 10 to 60% of itself, and typically moves a centre by 0.1 eV, or by 0.3 for an early metal's d and 0.7 for a metal's p."}, "notes": ["Our DFT code projects the states on free atoms' orbitals, made orthogonal by Löwdin's method, and our own script averages over energy, so counts and shares are approximate.", "A shell's centre is the mean energy of the middle 80% of its filled states, over all its element's atoms, and its marks are the means around their 10% and 90% points. Its count includes its share of the bonds, so a formally empty shell has one too.", "Energies are from the Fermi level, and states are counted down to −12 eV, or −17 for Nb 4d. A shell may have gaps between its marks, so its centre is a mean and needn't be a level. Weight in a distant band can pull a mark far out, and the centre too.", "Densities of states are of both spins, and are converged to about 5%, except beside narrow peaks and in dips. Those at the Fermi level are averaged over about 0.1 eV, so beside a steep edge they take in its tail.", "The rest of the states lies in shells that aren't named, such as most elements' outer s, or in no orbital, as between the atoms. Most metals' empty p shells aren't projected on, so their neighbours' counts and shares take in part of that weight.", "The remaining notes are on the crystal's structure and ground state.", "A non-collinear magnetic order, of which none was calculated, may be lower.", "r²SCAN can give a metal moments that are too large, or that the real one lacks, and can choose the wrong order.", "r²SCAN's large moments on Mn made several metals' volumes over 5% too large in our tests."], "caution": "The crystal's structure or ground state is in some doubt; see the notes after the results.", "values": {"filled_shells": {"Nb 4d": {"electrons_per_atom": 4.3, "centre_eV": -2.04, "lower_mark_eV": -4.4, "upper_mark_eV": -0.3}, "Mn 3d": {"electrons_per_atom": 5.6, "centre_eV": -2.78, "lower_mark_eV": -4.4, "upper_mark_eV": -0.8}, "Ru 4d": {"electrons_per_atom": 7.4, "centre_eV": -2.89, "lower_mark_eV": -4.6, "upper_mark_eV": -1.0}}, "states_at_the_fermi_level_per_eV_per_atom": 0.81, "mean_states_per_eV_per_atom_in_ranges_from_the_fermi_level": {"−1.5 to 0 eV": 1.06, "−0.3 to 0 eV": 1.0, "0 to 0.3 eV": 0.7, "0 to 1.5 eV": 0.93}, "shares_at_the_fermi_level_percent": {"Nb 4d": 43, "Mn 3d": 33, "Ru 4d": 10, "the rest": 14}, "states_at_the_fermi_level_per_eV_per_atom_of_its_element": {"Nb 4d": 1.04, "Mn 3d": 0.53, "Ru 4d": 0.5}}, "structure": {"cell": {"a": 4.992, "c": 8.219}, "sites": [["Nb", "4f", "1/3", "2/3", 0.0651], ["Mn", "6h", 0.8291, 0.6582, 0.25], ["Ru", "2a", 0, 0, 0]], "relaxed_in": "r²SCAN", "starting_structure": "a calculated one, made by putting other elements into a structure from the Materials Project or the Crystallography Open Database and relaxing it with the learned potential PET-OMat"}, "ground_state": {"method": "r²SCAN", "program": "our DFT code", "energy_above_hull_meV_per_atom": 0, "magnetic_order": "antiferromagnetic"}, "notes_on_the_results": {"notes": ["Within 1.5 eV of the Fermi level the density of states, per eV and atom and averaged over about 0.1 eV, is highest (1.27) at −1.20 eV. Within 1.5 eV of the Fermi level it is lowest (0.68) at +0.65 eV.", "The remaining notes are on the crystal's structure and ground state.", "In its magnetic order, a distortion strains the crystal by up to 1.1% and shifts atoms by up to 0.09 Å, which is averaged out in the structure that is given."]}, "run_times": {"this_property": ["Our DFT code, r²SCAN single point with density of states (24 atoms, 140 k-points, 832-point k-mesh for the density of states, spin-polarised): 3.2 min on 16 vCPUs (AMD EPYC)."]}}